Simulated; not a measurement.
{"formula": "Cr2Ta2O11", "space_group": "R-3m", "property": "point defect", "of": {"defect": "Cr vacancy"}, "method": {"name": "r²SCAN+rVV10 supercell at one k-point, searched from several starting structures in PBEsol, corrected for its size, and set against HSE06's band edges", "program": "VASP 6.6.1, with our DFT code for the band edges and the permittivity, and pydefect 0.10.1 for the correction", "known_error": "This sort of defect wasn't checked systematically, but donors' levels deeper than 0.1 eV were 0.4 eV from measured ones on average, and anion vacancies' 0.6 eV; formation energies were 0.5 eV off for Schottky and Frenkel pairs, nearly all in halides, and a like calculation of neutral oxygen vacancies was 0.8 eV off."}, "notes": ["Charges from +2 to −6 were calculated, in a supercell of 60 atoms whose images lie 10.2 Å apart. There, at one mean-value k-point, away from Γ, VASP relaxed 65 defect structures with PBEsol, and then, with r²SCAN+rVV10, the best at each charge that the defect held. A relaxation stops, often at its first step in the second functional, once it is predicted to gain under 4 meV more in the first or 8 meV in the second, and that gain is counted. One that runs out of steps may have up to 50 meV left. The size correction (after Kumagai and Oba) uses a static permittivity taken as 9 to 74 by axis. In our DFT code's perturbation theory with r²SCAN a polar vibration is too near zero in frequency to fix the permittivity, and that vibration is taken as real and very soft.", "Each charge's spin was chosen at a k-point that splits degenerate levels, and in PBEsol unless another came close there, so a higher one may be the true one. Only the nearest neighbours are listed, so longer bonds may be left out.", "The remaining notes are on the crystal's structure and ground state.", "The gap in r²SCAN+rVV10 is typically 20 to 30% too narrow, by our tests."], "caution": "Some of these results are doubtful; see the notes after them.", "values": {"stable_charges": null, "transition_levels": null, "formation_energy_with_fermi_level_at_valence_band_top_eV": null, "formation_energy_with_fermi_level_in_mid_gap_eV": null}, "structure": {"cell": {"a": 5.527, "c": 23.794}, "sites": [["Cr", "6c", 0, 0, 0.3815], ["Ta", "6c", 0, 0, 0.1236], ["O", "6c", 0, 0, 0.3157], ["O", "9d", 0.5, 0, 0.5], ["O", "18h", 0.1645, 0.8355, 0.5957]], "relaxed_in": "r²SCAN+rVV10", "starting_structure": "a calculated one from the Open Quantum Materials Database"}, "ground_state": {"method": "r²SCAN+rVV10", "program": "our DFT code", "energy_above_hull_meV_per_atom": 0, "magnetic_order": "none"}, "notes_on_the_results": {"notes": ["The band edges are HSE06's, by our DFT code, 3.2 eV apart. Aligned by the mean electrostatic potential, HSE06's valence-band top lies 0.62 eV below r²SCAN+rVV10's, and its conduction-band bottom 0.37 eV above r²SCAN+rVV10's, whose gap is 2.18 eV with the supercell's settings. These values leave out spin–orbit coupling, which narrows the ground state's gap by 0.07 eV. Unless it is said below, a deep level stays put while those edges move, so its depth changes by that edge's shift.", "The defect's levels aren't settled, since at a charge of −6 the whole cell rearranged. Started from the same rearrangement, the perfect supercell gains nothing that matters in PBEsol, so the rearrangement is the defect's own, and reaches too far for this cell.", "The study goes on without counting those runs of the defect, so none of the numbers below is settled. That leaves no calculated state at a charge of −6, though one there may be stable. It may lie far lower, so any formation energy below may be far too high, and any charge beyond those that were calculated is a guess. As the Fermi level rises through the gap, the defect's charge goes from +2 to −1, then −2, then −3. (+2/−1) lies 2.12 eV above the valence-band top and 1.05 eV below the conduction-band bottom. It takes more than one electron at once (negative U), and there the charge +1 lies 0.02 eV higher and 0 lies 0.40 eV higher. (−1/−2) lies 2.28 eV above the valence-band top and 0.89 eV below the conduction-band bottom. (−2/−3) lies 2.87 eV above the valence-band top and 0.30 eV below the conduction-band bottom.", "At a charge of −3, with one unpaired electron and 82% of the atoms' spin on two O, one O atom nearby moves 1.4 Å, and then has 1 O at 1.29 Å. At a charge of −2, with two unpaired electrons and 95% of the atoms' spin on two O, one O atom nearby moves 1.2 Å, and then has 1 O at 1.22 Å. At a charge of −1, with one unpaired electron and 95% of the atoms' spin on three O, one O atom nearby moves 2.6 Å, into the empty site, and then has 2 O at 1.37 Å. At a charge of +2, with two unpaired electrons and 96% of the atoms' spin on four O, one O atom nearby moves 1.8 Å, and then has 1 O at 1.23 Å, while 2 other O atoms move 1.0 to 1.3 Å, and 4 atoms have between them formed 2 O–O bonds of 1.22 Å.", "Formation energy, not settled: 2.55 eV with the Fermi level in mid-gap (−0.62 eV at the valence-band top and 1.38 eV at the conduction-band bottom), with a chemical potential, counted from the element at 0 K, of −6.47 eV for Cr, in equilibrium with solid Ta₂O₅ (structure by analogy) and solid CrO₂ from the Materials Project. By these energies the crystal can't form from O₂ at 1000 K and 1 bar (−1.10 eV for O), so the growth that needs the least of that gas is taken, whether or not it is the best. Where the energy is below zero, the defect would form until it had moved the Fermi level.", "At a charge of −1 the defect can capture a hole from the valence-band top, which frees 1.72 eV. Its luminescence isn't settled, since its levels aren't, so these numbers are only for information. The atoms then move, by 11.1 amu^½ Å in mass-weighted distance, and give 1.36 eV to phonons, so the emission peaks at 0.36 eV. Of that relaxation, 0.33 eV is the correction for the cell's size, mostly for the ions' polarisation beyond it. The motion and its forces are only those within the cell. By the forces that set off that motion, the phonons' mean energy is 48 meV, and so the Huang–Rhys factor is 28. That makes the band 0.60 eV wide at half its height in the cold, and 0.70 eV at 300 K. The two states' parabolas cross 0.02 eV up, which is the classical barrier to capture without light. Any error in HSE06's gap passes into these energies. This capture is at the level (0/−1), 1.72 eV above the valence-band top and 1.45 eV below the conduction-band bottom. That isn't among the levels above, since the state at a charge of 0 misses being stable by 0.40 eV where it comes nearest. In that state, one O atom nearby moves 1.8 Å, into the empty site, and then has 2 O at 1.41 Å, while one other O atom moves 1.6 Å, and 4 atoms have between them formed 3 O–O bonds of 1.40 to 1.45 Å.", "At a charge of −2 and −6 at least one starting structure didn't settle, or rearranged the whole cell, and is left out. At a charge of −4 or above, the vacancy's holes can bond the anions around it in many ways. So further starting structures brought those anions together, or moved one towards the empty site. The most promising new structures, if any, were also relaxed in r²SCAN+rVV10, and count where it finds them clearly lower. A still lower one isn't ruled out. That near the conduction-band bottom, and at so high a charge, (−2/−3) may not lie in the gap at all, given the error of the correction for the cell's size.", "These further numbers aren't settled. A state at a charge of −6 isn't counted, since the whole cell rearranged. If it is counted, then by r²SCAN+rVV10's own states, at +2, +1, 0, −1, −2, −3, −4 and −6, (−2/−6) lies 0.47 eV below the conduction-band bottom."]}, "run_times": {"this_property": ["Our DFT code, r²SCAN single point, 2 runs (15 atoms): 7 s (49 k-points) and 8 s (196 k-points) on 4 vCPUs (AMD EPYC).", "Our DFT code, r²SCAN single point with band energies, 3 runs (15 atoms): from 8 s (49 k-points, bands at 35 k-points) to 9 s (49 k-points, bands at 4 k-points) on 4 vCPUs, summing to 25 s.", "Our DFT code, HSE06 single point with band energies (15 atoms, 49 k-points, bands at 1 k-point): 31 s on 16 vCPUs (AMD EPYC).", "Our DFT code, r²SCAN DFPT Γ-point phonons, permittivity and Born charges with their ground state (15 atoms, 108 k-points, further k-points of its own for the field's response): 26 s on 16 vCPUs (AMD EPYC).", "pydefect, finite-size charge corrections, 67 runs: 2 to 4 s each on 4 vCPUs, summing to 3.3 min.", "Its runs, timed or not, include those on the perfect crystal, and any on an element, but not those behind its hull of competing phases."]}}